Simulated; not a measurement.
{"formula": "Sb2S3", "space_group": "Pnma", "property": "the elastic constants, and the bulk, shear and Young's moduli", "method": {"name": "small strains, starting from the crystal as relaxed in OFR2", "program": "VASP 6.6.1", "run_in": "OFR2", "as_run": ["VASP strained the relaxed crystal, in OFR2."], "by_quantity": ["bulk modulus: OFR2, Hill's mean"], "in_general": "The cell is strained slightly along each independent direction, its atoms are relaxed, and the elastic constants are read from the stresses, in the ground state's own method and magnetic order. The moduli are Hill's means for a dense polycrystal at 0 K. They say how a perfect crystal gives at first, and nothing of when it yields or breaks. Our DFT code, VASP or ABINIT gives the forces and stresses, and our own scripts fit the constants to them. Outside our DFT code they also relax the atoms, and they correct VASP's stress for its cutoff.", "caveats": ["The moduli of chains, molecules or separate atoms can depend strongly on how dispersion forces are treated. In our tests on seven such crystals, rVV10 multiplied r²SCAN's bulk modulus by 1.0 to 2.1, most in a noble gas and least in those with hydrogen bonds."]}, "notes": ["VASP strained the relaxed crystal, in OFR2.", "The moduli of chains, molecules or separate atoms can depend strongly on how dispersion forces are treated. In our tests on seven such crystals, rVV10 multiplied r²SCAN's bulk modulus by 1.0 to 2.1, most in a noble gas and least in those with hydrogen bonds."], "caution": "Some of these results are doubtful; see the notes after them.", "values": {"bulk_modulus_in_GPa": 25, "shear_modulus_in_GPa": 15, "Young's_modulus_in_GPa": 37}, "structure": {"cell": {"a": 11.539, "b": 3.828, "c": 11.121}, "sites": [["Sb", "4c", 0.0292, 0.25, 0.1729], ["Sb", "4c", 0.353, 0.25, 0.9659], ["S", "4c", 0.0486, 0.25, 0.624], ["S", "4c", 0.2048, 0.25, 0.3093], ["S", "4c", 0.3751, 0.25, 0.559]], "relaxed_in": "OFR2", "starting_structure": "a measured one from the Crystallography Open Database"}, "notes_on_the_results": {"notes": ["Elastic constants in GPa (atoms relaxed under strains of about 1%, x along a and y in the plane of a and b): C₁₁ = 26.1, C₁₂ = 14.9, C₁₃ = 9.6, C₂₂ = 95.4, C₂₃ = 24.6, C₃₃ = 44.1, C₄₄ = 29.6, C₅₅ = 13.6, C₆₆ = 5.9.", "A polycrystal, by Hill's mean: bulk modulus 25.0 GPa, shear modulus 14.9 GPa, Young's modulus 37.2 GPa, Poisson's ratio 0.25. The crystal is so anisotropic that the mean is only a rough guide, since Reuss's and Voigt's bounds put the bulk modulus between 20.7 and 29.3 GPa and the shear modulus between 12.1 and 17.6 GPa."]}, "run_times": {"this_calculation": ["The learned potential PET-OMat, finite-difference Hessian to precondition DFT's relaxation, 7 runs (20 atoms): 7 to 11 s each on 4 vCPUs (Intel Xeon), summing to 70 s.", "VASP, OFR2 relaxation in a fixed cell for the elastic constants, 7 runs (20 atoms, 40 k-points): from 5.3 min (2 steps) to 14 min (4 steps) on 16 vCPUs, summing to 71 min.", "Together these used 19 vCPU-hours."]}}